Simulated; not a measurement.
{"property": "how strain changes a hop's barrier", "host": "quartz-type GeO2", "formula": "GeO2", "defect": "an interstitial Sn", "symbol": "Sn_i", "method": "Plane-wave PAW DFT, in a supercell of 126 sites with one k-point away from Γ, Gaussian smearing of 0.01 eV and no symmetry, at 0 K and without vibrations, dispersion or spin–orbit coupling. The starts are the lowest form and the highest saddle of the lowest path for long-range travel that a search with elastic bands had found in r²SCAN, without strain and with an older build. r²SCAN relaxed the atoms to 0.005 eV/Å without strain, and to 0.01 at each strain of the series. The saddle, to twice those forces, came from a minimum-mode search that tested its curvature and order once but not its ends, and was mostly followed by relaxations across that mode and our own Newton steps along it. HSE06 and PBEsol each moved the atoms again, without strain. Each method has its own lattice and elastic constants, and its cutoff's middle is 570 eV in r²SCAN, 510 eV in HSE06 and 510 eV in PBEsol. Each relaxed cell was searched for lower electronic states. A strained one starts from the unstrained structure and magnetic order, so another form may come lower under strain. Dipoles come from the stress less the perfect supercell's, averaged over the defect's own symmetry. Charged formation energies have Kumagai and Oba's correction, with r²SCAN's static permittivity and its slope in the strain. Their dipoles take the band edge's own slope, in place of the program's estimated offset. A barrier is a plain difference of energies.", "known_error": "This kind missed its check against measurements. The main methods missed five measured migration volumes, all small, by 93% of their mean size on average. Only one was in a host with a gap, germanium, where r²SCAN has the right sign but over twice the size. No saddle's anisotropy was checked. A migration volume can depend on the supercell's size, mostly in oxides and Ge. In r²SCAN a larger supercell changed 13 of 77 migration volumes by over 10% and 0.5 Å³, with a median of 19% among those. Ten of them were among the 32 in oxides, and two among the five in Ge.", "definitions": "Strain and stress are positive in tension. The conventional cell's a lies along x and its b in the plane of x and y, and tensors are listed as xx, yy, zz, yz, xz and xy. The elastic dipole is minus the formation energy's slope in the strain, with the atoms' chemical potentials fixed. The relaxation volume is that energy's slope in the pressure, where 1 Å³ is 6.24 meV/GPa. It's the crystal's change of volume at a fixed number of sites. An atom's listed neighbours are only its nearest, and may leave out bonds that are over about a tenth longer. A charged defect's values depend on where its electrons go, and have the Fermi level tied to the valence band's top unless they name the conduction band. Where a strain splits either edge, dipoles and slopes take its mean. The barrier is the saddle's energy over the lowest form's, which needn't lie beside it, and leaves out the defect's formation. The migration dipole is the saddle's less the mean over the lowest form's orientations, and a positive migration volume means that pressure raises the barrier. Under biaxial strain the crystal is a film on the named plane with a free face, and under uniaxial stress a bar along the named direction with free sides, both by linear elasticity. Slopes are for the printed orientation under each equivalent plane or direction. The series takes at each sign the one that lowers the energy most, as if the defect could turn, and does so for the form and the saddle separately, so it gives the easiest copy of this hop, which needn't be enough for long-range travel. The barrier's slopes hold only while a strain splits the lowest form's orientations by less than kT.", "notes": ["The search for this path had a lower r²SCAN barrier in a larger supercell, so the barrier here, and any rate from it, probably depends on the cell's size.", "In the search its energy depended noticeably on the supercell's size.", "Another saddle on the path lay within 0.15 eV of this one, and could become the highest under strain.", "This charge needn't be the stable one at a given Fermi level.", "Without strain, one such path runs only along one line, or any equivalent one, and the search found none as low that spreads further."], "host_crystal": {"space_group": "P3_121", "a_b_c_Å": {"r²SCAN": [4.987, 4.987, 5.675], "HSE06": [5.066, 5.066, 5.698], "PBEsol": [4.989, 4.989, 5.691]}, "volume_per_atom_Å3": {"r²SCAN": 13.58, "HSE06": 14.07, "PBEsol": 13.63}, "bulk_modulus_GPa": {"r²SCAN": 40, "HSE06": 37, "PBEsol": 36}, "elastic_constants_in_r²SCAN_GPa": {"C11": 62, "C12": 24, "C13": 25, "C33": 111, "C44": 34, "C66": 19}, "band_gap_eV": {"r²SCAN": 4.22, "HSE06": 5.51, "PBEsol": 3.38}, "gap_under_pressure_meV_per_GPa": {"r²SCAN": 41.7, "HSE06": 56.0, "PBEsol": 31.1}}, "lowest_form": {"charge": 4, "net_spin_μB": 0, "structure_in_r²SCAN": {"point_group_within_0.1_Å": "1", "in_words": "One Sn lies between the sites, with 2 O at 1.94 to 1.97 Å and 3 O at 2.14 to 2.24 Å. One Ge lies between the sites, with 4 O at 1.68 to 1.83 Å. One Ge lies between the sites, with 3 O at 1.72 to 1.74 Å and 1 O at 1.92 Å. A site of Ge, which in the perfect crystal has 4 neighbours at a mean 1.75 Å, is empty, with 1 O at 1.49 Å, 2 O at 1.76 to 1.80 Å and 1 O at 2.07 Å from its middle. A site of Ge, which in the perfect crystal has 4 neighbours at a mean 1.75 Å, is empty, with 4 O at 1.75 to 1.88 Å from its middle. The host's other largest moves are O by 0.47 Å, O by 0.42 Å, O by 0.39 Å and O by 0.36 Å.", "nearest_atoms_Å": ["Ge -0.69 0.47 2.13", "Ge 2.01 -0.67 -1.58", "Sn -0.80 0.45 -1.05", "O 0.51 -1.58 -1.36", "O 2.95 -0.74 -0.19", "O -1.90 1.69 2.06", "O -1.44 -0.97 2.75", "O 0.20 0.57 0.64", "O -2.31 -0.47 -0.26", "O 1.07 0.82 -2.03", "O 3.20 -0.96 -2.94", "O 0.74 0.69 3.40", "O -1.82 2.30 -1.41", "O -1.34 -0.66 -2.93"]}, "Bader_charges_and_volumes_in_r²SCAN": "Sn +2.57 e and 11.2 Å³; Ge +2.52 e and 8.0 Å³; Ge +2.50 e and 8.0 Å³; the perfect host's Ge +2.56 e and 7.6 Å³; the perfect host's O -1.28 e and 16.6 Å³", "elastic_dipole_eV": {"r²SCAN": [-4.0, -8.3, 1.3, 0.6, 0.0, 1.2], "HSE06": [-6.9, -10.4, -2.2, 0.3, 0.9, 1.5], "PBEsol": [-3.2, -7.2, 1.7, 0.4, 0.1, 1.2]}, "relaxation_volume_Å3": {"r²SCAN": -19.8, "HSE06": -32.0, "PBEsol": -17.9}, "relaxation_volume_with_the_Fermi_level_at_the_conduction_band_Å3": {"r²SCAN": 6.9, "HSE06": 3.9, "PBEsol": 2.1}}, "saddle": {"charge": 4, "net_spin_μB": 0, "structure_in_r²SCAN": {"point_group_within_0.1_Å": "1", "in_words": "One Sn lies between the sites, with 3 O at 1.93 to 1.97 Å and 1 O at 2.19 Å. One Ge lies between the sites, with 3 O at 1.72 to 1.73 Å and 1 O at 1.93 Å. One Ge lies between the sites, with 3 O at 1.68 to 1.85 Å. A site of Ge, which in the perfect crystal has 4 neighbours at a mean 1.75 Å, is empty, with 4 O at 1.76 to 1.96 Å from its middle. A site of Ge, which in the perfect crystal has 4 neighbours at a mean 1.75 Å, is empty, with 4 O at 1.73 to 1.92 Å from its middle. The host's other largest moves are O by 0.53 Å, O by 0.45 Å, O by 0.43 Å and O by 0.39 Å.", "nearest_atoms_Å": ["Ge 2.22 1.67 1.30", "Ge -0.75 -0.72 -2.08", "Sn -0.80 -0.78 1.09", "O 2.80 0.43 0.33", "O 0.51 1.70 1.47", "O 0.17 -0.76 -0.63", "O -1.93 -1.98 -1.95", "O -2.32 0.21 0.38", "O -1.54 0.69 -2.69", "O 3.30 3.00 1.98", "O 0.71 -1.04 2.26", "O 0.68 -0.93 -3.35", "O -2.02 -2.58 1.42", "O 2.36 3.42 -0.27", "O -1.44 0.58 3.00"]}, "Bader_charges_and_volumes_in_r²SCAN": "Sn +2.55 e and 11.7 Å³; Ge +2.50 e and 7.9 Å³; Ge +2.49 e and 8.2 Å³", "elastic_dipole_eV": {"r²SCAN": [-3.1, -7.8, 2.4, 4.2, 1.0, 0.1], "HSE06": [-4.6, -7.5, 0.8, 3.7, 0.0, 1.7], "PBEsol": [-2.6, -6.8, 2.5, 3.9, 0.8, 0.0]}, "relaxation_volume_Å3": {"r²SCAN": -16.4, "HSE06": -20.5, "PBEsol": -15.4}, "relaxation_volume_with_the_Fermi_level_at_the_conduction_band_Å3": {"r²SCAN": 10.3, "HSE06": 15.4, "PBEsol": 4.6}}, "hop": {"largest_moves_between_its_ends": "Ge by (-0.1, -1.5, 0.9) Å", "barrier_eV": {"r²SCAN": 0.94, "HSE06": 0.85, "PBEsol": 0.86}, "migration_dipole_eV": {"r²SCAN": [3.3, -1.4, 1.3, 4.2, 1.0, 0.1], "HSE06": [4.2, 1.3, 3.2, 3.7, 0.0, 1.7], "PBEsol": [2.7, -1.4, 0.9, 3.9, 0.8, 0.0]}, "migration_volume_Å3": {"r²SCAN": 4.0, "HSE06": 12.4, "PBEsol": 3.1}, "slopes_of_the_barrier": {"meV_per_%_of_biaxial_strain": {"(0 0 1)": {"r²SCAN": -13, "HSE06": -41, "PBEsol": -9}}, "meV_per_%_of_strain_under_uniaxial_stress": {"[1 0 0]": {"r²SCAN": -36, "HSE06": -37, "PBEsol": -31}, "[1 1 0]": {"r²SCAN": 10, "HSE06": -23, "PBEsol": 11}, "[0 1 0]": {"r²SCAN": 12, "HSE06": 14, "PBEsol": 11}}}, "classical_rates_with_an_assumed_prefactor_of_1e13_per_s": {"at_400_°C": {"log10_of_hops_per_s": {"r²SCAN": 6.0, "HSE06": 6.6, "PBEsol": 6.6}, "factor_at_1_GPa_of_pressure": {"r²SCAN": 0.65, "HSE06": 0.26, "PBEsol": 0.71}, "range_of_the_methods_in_decades": 0.7}}}, "agreement_of_the_methods": "Each of the defect's volumes and slopes has 3 methods. Of the 9 that aren't close to zero, they differ on the sign of 1 (the uniaxial slope for the barrier on [1 1 0]), and their range is a median 70% of the largest size.", "series_in_r²SCAN": {"hydrostatic_pressure": {"volume_change_%": [-1.5, 0.0, 1.5], "pressure_GPa": [0.62, 0.0, -0.58], "lowest_form": {"mean_distance_from_Sn_to_its_4_nearest_O_Å": [2.044, 2.049, 2.054]}, "saddle": {"mean_distance_from_Sn_to_its_3_nearest_O_Å": [1.947, 1.948, 1.949]}, "barrier_eV": [0.948, 0.937, 0.919]}, "biaxial_strain_on_(0 0 1)": {"strain_%": [-2.0, -1.0, 0.0, 1.0, 2.0], "stress_GPa": [-1.6, -0.77, 0.0, 0.72, 1.4], "volume_change_per_unit_strain": 1.54, "lowest_form": {"mean_distance_from_Sn_to_its_4_nearest_O_Å": [2.038, 2.043, 2.049, 2.055, 2.062]}, "saddle": {"mean_distance_from_Sn_to_its_3_nearest_O_Å": [1.945, 1.947, 1.948, 1.95, 1.951]}, "barrier_eV": [0.939, 0.943, 0.937, 0.918, 0.886]}, "uniaxial_stress_along_[1 0 0]_unless_another_is_named": {"strain_%": [-1.0, 0.0, 1.0], "stress_GPa": [-0.51, 0.0, 0.51], "volume_change_per_unit_strain": 0.52, "lowest_form": {"direction": ["[0 1 0]", null, "[1 0 0]"], "mean_distance_from_Sn_to_its_4_nearest_O_Å": [2.048, 2.049, 2.053]}, "saddle": {"direction": ["[0 1 0]", null, "[1 0 0]"], "mean_distance_from_Sn_to_its_3_nearest_O_Å": [1.948, 1.948, 1.952]}, "barrier_eV": [0.953, 0.937, 0.928]}}, "run_times": ["r²SCAN relaxation and search for lower states of the perfect supercell, in the DFT code (126 atoms): 163 s on 8 vCPUs (AMD EPYC).", "r²SCAN relaxation and search for lower states, in the DFT code (127 atoms): 225 s on 8 vCPUs (AMD EPYC 9755).", "r²SCAN relaxations and searches for lower states under strain of the perfect supercell, in the DFT code, 4 runs (126 atoms): 282 to 510 s each on 8 vCPUs (AMD EPYC).", "r²SCAN relaxations and searches for lower states under strain, in the DFT code (127 atoms): 1,189 s on 8 vCPUs (AMD EPYC 9755).", "r²SCAN saddle search and search for lower states, in the DFT code (127 atoms): 852 s on 8 vCPUs (AMD EPYC 9755).", "r²SCAN saddle searches and searches for lower states under strain, in the DFT code (127 atoms): 1,294 s on 8 vCPUs (AMD EPYC 9755).", "HSE06 relaxation and search for lower states of the perfect supercell, in the DFT code (126 atoms): 28 s on one H200.", "HSE06 relaxation and search for lower states, in the DFT code (127 atoms): 35 s on one H100.", "HSE06 saddle search and search for lower states, in the DFT code (127 atoms): 37 s on one H100.", "PBEsol relaxation and search for lower states of the perfect supercell, in the DFT code (126 atoms): 83 s on 8 vCPUs (AMD EPYC).", "PBEsol relaxation and search for lower states, in the DFT code (127 atoms): 108 s on 8 vCPUs (AMD EPYC 9755).", "PBEsol saddle search and search for lower states, in the DFT code (127 atoms): 132 s on 8 vCPUs (AMD EPYC 9755)."]}